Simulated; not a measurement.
{"material": "amorphous As₄₂Te₃₉Se₁₉", "family": "infrared chalcogenide glasses", "design": {"base": "As", "second": "Se", "second_percent": 19, "third": "Te", "third_percent": 39, "fourth": null, "fourth_percent": 0}, "nominal_atomic_percent": {"As": 42.0, "Se": 19.0, "Te": 39.0}, "method": "One cell of this glass, which learned potentials quenched from the melt and DFT then relaxed. One cell's values scatter about the glass's. The melts were cooled under a load, which was chosen to bring six trial glasses near their measured densities. So fast a quench leaves more disorder than a real glass has, and the composition may really crystallise or unmix. VASP then calculated the cells in r²SCAN+rVV10 at one k-point, without spin. A cell counts as relaxed if no force is over 0.15 eV/Å. A learned potential proposes how the ions follow a strain or a field, and directions in which it slides are pinned. That can leave one cell's modulus a fifth too high. The moduli are Voigt's averages, an upper bound. Neighbours are counted within 0.4 Å of the sum of their covalent radii but not across four-membered rings, and their means are over the atoms. The mean bond length averages each kind of bond's median. The formation energy is from the elements' crystals and molecules, whose runs had their own cutoff and k-meshes, with no correction. The electrons' responses are plain r²SCAN's. The spectrum is of independent electrons on a finer mesh, with the empty bands raised by HSE06's shift. Tauc's line is fitted where α is 100,000 to 400,000 per cm. The index is at 1550 nm, from that spectrum alone. The index leaves out the defects' absorption, below the Tauc gap or under 0.25 eV in r²SCAN. A nearly gapless cell's index can be a fifth from the others'.", "check_against_measurements": {"summary": "Against measurements on chalcogenide films and glasses, this method's mean error, and its root-mean-square error in a change, were: density 3% low and 4% (32 cases, and 1 with no value); Young's modulus 14% low and 20% (32 cases); index 7% high and 11% (18 cases); dielectric constant κ 4% high and 24% (8 cases, and 2 with no value); Tauc gap 22% low and 29% (27 cases). Over amorphous materials of all sorts, they were 1% high and 2% for 50 bond lengths, and 1% high and 13% for 53 coordination numbers. Between like materials the Tauc gap did no better than predicting no change. There were too few cases to judge dielectric constant κ. No formation energy or thermal conductivity was compared.", "properties": {"density": {"bar": "met", "least_change_taken_as_resolved": "10%"}, "Young's modulus": {"bar": "missed, with an error in a change of 20%, against a bar of 13% and 44% for predicting no change", "least_change_taken_as_resolved": "22%"}, "refractive index": {"bar": "missed, with an error in a change of 11%, against a bar of 3.5% and 22% for predicting no change", "least_change_taken_as_resolved": "13%"}, "mean bond length": {"bar": "missed, with an error in a change of 2.7% among films, against a bar of 2% and 22% for predicting no change", "least_change_taken_as_resolved": "4%"}, "mean coordination number": {"bar": "missed, with an error in a change of 13% (15% among films), against a bar of 10% and 69% for predicting no change", "least_change_taken_as_resolved": "17%"}}, "failed": {"Tauc gap, between like materials": "an error in a change of 29%, against a bar of 9% and 24% for predicting no change"}}, "atoms_in_the_cell": {"As": 42, "Se": 19, "Te": 39}, "density_g_per_cm3": 5.157, "youngs_modulus_gpa": 18.334, "mean_coordination": 2.44, "mean_bond_length_angstrom": 2.583, "formation_energy_ev_per_atom": 0.08, "bulk_modulus_gpa": 15.599, "shear_modulus_gpa": 7.029, "failures": [], "structure_from_the_learned_potential": {"cubic_cell_side_angstrom": 14.558, "positions_angstrom": {"As": [[7.265, 12.286, 9.935], [9.202, 9.107, 12.182], [13.11, 9.643, 0.771], [7.364, 2.549, 9.738], [1.292, 3.647, 11.798], [12.322, 12.955, 6.618], [12.447, 4.529, 5.322], [6.28, 0.981, 8.105], [4.404, 11.951, 7.294], [4.915, 4.548, 12.634], [5.083, 2.054, 12.564], [3.183, 4.785, 14.395], [13.53, 2.329, 13.311], [10.722, 1.463, 6.161], [8.461, 4.118, 8.196], [11.785, 14.359, 4.642], [5.334, 13.0, 14.338], [12.999, 4.168, 1.647], [12.031, 13.187, 10.62], [3.585, 6.246, 3.004], [4.18, 3.674, 6.489], [8.537, 5.503, 12.119], [8.046, 6.856, 4.061], [1.894, 0.275, 13.455], [12.295, 7.468, 1.706], [3.983, 8.271, 1.622], [0.304, 6.421, 7.239], [11.088, 10.71, 12.223], [6.669, 0.767, 4.76], [9.158, 3.538, 13.535], [1.969, 9.276, 7.101], [2.11, 11.413, 0.786], [3.224, 10.468, 8.907], [12.31, 4.446, 13.809], [13.035, 11.17, 9.371], [14.423, 6.2, 1.347], [0.304, 7.23, 4.869], [13.0, 2.469, 6.544], [6.736, 11.071, 13.602], [13.012, 9.455, 11.195], [6.308, 9.748, 5.185], [8.954, 14.488, 1.444]], "Se": [[9.204, 1.036, 10.237], [6.298, 10.399, 7.481], [13.25, 0.301, 9.359], [0.206, 4.847, 4.499], [9.68, 2.691, 4.368], [10.931, 10.476, 0.06], [4.346, 11.698, 1.572], [4.056, 1.956, 8.168], [7.447, 1.836, 13.343], [12.987, 10.825, 2.882], [12.325, 5.886, 7.28], [0.135, 8.414, 8.529], [1.452, 13.241, 2.218], [4.734, 4.628, 1.673], [14.103, 6.076, 13.51], [0.017, 2.47, 0.958], [5.551, 14.047, 9.864], [8.47, 8.353, 5.823], [3.033, 7.166, 7.0]], "Te": [[6.717, 12.168, 3.89], [8.333, 8.645, 2.16], [14.497, 11.772, 5.683], [11.523, 0.673, 13.635], [6.547, 3.359, 5.373], [13.502, 13.148, 1.86], [9.396, 12.563, 3.273], [1.671, 9.333, 2.413], [11.163, 9.642, 8.252], [12.35, 7.875, 4.304], [3.731, 1.594, 0.248], [10.076, 5.154, 10.01], [1.449, 12.301, 9.56], [4.1, 0.115, 4.585], [6.068, 7.634, 10.515], [14.253, 4.271, 9.786], [3.221, 5.114, 10.729], [8.259, 12.824, 12.345], [8.762, 4.682, 1.274], [5.195, 10.254, 11.653], [13.492, 13.033, 12.84], [3.673, 10.968, 4.967], [9.117, 13.71, 8.484], [10.722, 1.802, 2.082], [6.736, 1.051, 2.146], [2.214, 1.31, 11.066], [14.032, 1.179, 4.504], [5.415, 6.823, 4.822], [10.339, 11.308, 6.132], [1.401, 13.645, 7.061], [12.001, 2.572, 10.061], [2.825, 2.533, 4.52], [3.405, 12.792, 12.546], [0.549, 10.567, 12.26], [7.163, 6.874, 0.441], [8.534, 8.848, 9.658], [6.328, 5.647, 8.376], [3.286, 7.418, 13.812], [10.589, 6.981, 12.826]]}}, "structure_relaxed_by_dft": {"cubic_cell_side_angstrom": 14.579, "positions_angstrom": {"As": [[7.107, 12.444, 9.973], [9.196, 9.122, 12.337], [13.106, 9.789, 0.701], [7.349, 2.524, 9.761], [1.463, 3.647, 11.743], [12.179, 12.857, 6.784], [12.405, 4.425, 5.129], [6.17, 1.06, 8.093], [4.051, 12.005, 7.467], [5.081, 4.699, 12.845], [5.347, 2.194, 12.615], [3.246, 4.793, 14.516], [13.755, 2.349, 13.284], [10.722, 1.415, 6.231], [8.615, 3.908, 8.175], [11.724, 14.272, 4.742], [5.39, 12.993, 14.373], [13.062, 4.247, 1.473], [12.082, 13.296, 10.625], [3.563, 6.324, 3.083], [4.051, 3.748, 6.301], [8.617, 5.521, 12.152], [8.067, 6.993, 4.18], [2.046, 0.285, 13.376], [12.314, 7.528, 1.485], [3.955, 8.379, 1.673], [0.085, 6.38, 7.095], [10.982, 10.832, 12.249], [6.62, 0.734, 4.819], [9.354, 3.617, 13.624], [1.768, 9.237, 7.173], [2.025, 11.581, 0.844], [3.07, 10.3, 9.041], [12.474, 4.475, 13.594], [13.011, 11.245, 9.414], [14.47, 6.285, 1.194], [0.18, 7.195, 4.704], [13.001, 2.457, 6.482], [6.855, 11.123, 13.592], [12.897, 9.489, 11.226], [6.252, 10.046, 5.371], [9.06, 14.363, 1.513]], "Se": [[9.2, 1.016, 10.236], [6.342, 10.838, 7.627], [13.358, 0.305, 9.288], [0.184, 4.784, 4.398], [9.632, 2.598, 4.401], [10.888, 10.604, 0.085], [4.296, 11.728, 1.586], [4.073, 2.301, 8.222], [7.66, 1.891, 13.361], [13.041, 10.841, 2.891], [12.133, 5.838, 7.048], [14.429, 8.354, 8.456], [1.4, 13.373, 2.34], [4.795, 4.719, 1.78], [14.249, 6.151, 13.348], [0.21, 2.649, 0.905], [5.341, 14.134, 9.809], [8.452, 8.342, 6.048], [2.789, 7.138, 6.847]], "Te": [[6.728, 12.131, 3.665], [8.63, 8.733, 2.262], [14.356, 11.705, 5.845], [11.649, 0.74, 13.66], [6.425, 3.375, 5.237], [13.479, 13.204, 1.934], [9.473, 12.527, 3.422], [1.606, 9.406, 2.361], [11.018, 9.395, 8.465], [12.224, 7.736, 4.096], [3.882, 1.606, 0.186], [10.063, 5.195, 9.955], [1.228, 12.009, 9.901], [4.091, 14.566, 4.911], [6.186, 7.209, 10.049], [14.552, 4.142, 9.623], [3.453, 5.24, 10.872], [8.213, 13.018, 12.343], [8.851, 4.762, 1.33], [5.423, 10.104, 11.656], [13.41, 13.108, 12.926], [3.608, 10.8, 5.151], [8.969, 13.712, 8.504], [10.745, 1.703, 2.189], [6.736, 0.776, 2.189], [2.37, 1.298, 10.992], [14.014, 0.96, 4.528], [5.41, 7.103, 4.812], [10.375, 11.017, 6.214], [1.396, 13.445, 7.204], [12.334, 2.591, 10.146], [2.723, 2.347, 4.516], [3.514, 12.702, 12.571], [0.509, 10.426, 12.354], [7.407, 7.026, 0.512], [8.404, 9.239, 9.809], [6.636, 5.637, 7.877], [3.301, 7.441, 13.899], [10.707, 7.007, 12.739]]}}, "run_times": ["melt and quench on a learned NEP in LAMMPS, and an anneal on PET-MAD-S 1.6, 6 runs (100 atoms): 1,246 to 1,586 s each on 4 vCPUs (AMD EPYC).", "r²SCAN+rVV10 relaxation in VASP, 6 runs (100 atoms): 416 to 1,340 s each on 16 vCPUs (AMD EPYC).", "r²SCAN response to a field in VASP, 3 runs (100 atoms): 2,516 to 3,585 s each on 16 vCPUs (AMD EPYC).", "r²SCAN+rVV10 force constants in VASP, 3 runs (100 atoms): 506 to 786 s each on 16 vCPUs (AMD EPYC).", "r²SCAN+rVV10 elastic constants in VASP, with no result: 1,375 s on 16 vCPUs (AMD EPYC).", "HSE06 levels in VASP, 4 runs (100 atoms): 189 to 266 s each on 16 vCPUs (AMD EPYC, Intel Xeon).", "r²SCAN optical spectrum in VASP, 4 runs (100 atoms): 602 to 706 s each on 16 vCPUs (AMD EPYC).", "r²SCAN response to a field in VASP, with no result: 120 s on 16 vCPUs (AMD EPYC).", "r²SCAN+rVV10 elastic constants in VASP, 5 runs (100 atoms): 862 to 1,846 s each on 16 vCPUs (AMD EPYC)."]}